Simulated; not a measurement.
{"formula": "C6H4F3N", "space_group": "P2_12_12_1", "property": "orbital make-up of the electronic states", "method": {"name": "r²SCAN+rVV10, with Löwdin's projections of the states", "program": "our DFT code", "known_error": "In our tests on 61 crystals, our DFT code and VASP agreed within 0.05 eV on a centre and 1 point on a share nine times in ten, but another choice of orbitals often changes a share by 10 to 60% of itself, and typically moves a centre by 0.1 eV, or by 0.3 for an early metal's d and 0.7 for a metal's p."}, "notes": ["Our DFT code projects the states on free atoms' orbitals, made orthogonal by Löwdin's method, and our own script averages over energy, so counts and shares are approximate.", "A shell's centre is the mean energy of the middle 80% of its filled states, over all its element's atoms, and its marks are the means around their 10% and 90% points. Its count includes its share of the bonds, so a formally empty shell has one too.", "Energies are from the valence-band top, and states are counted down to −12 eV. A shell may have gaps between its marks, so its centre is a mean and needn't be a level. Weight in a distant band can pull a mark far out, and the centre too.", "The shares of the highest filled and the lowest empty state are means over any states that are degenerate with them. Those within 0.3 eV can differ, since a flatter band nearby can outweigh that state.", "The rest of the states lies in shells that aren't named, such as most elements' outer s, or in no orbital, as between the atoms.", "The remaining notes are on the crystal's structure and ground state.", "In a crystal of molecules, the gap in r²SCAN+rVV10 was typically 35 to 45% narrower than by G₀W₀ in our tests."], "caution": "Some of these results are doubtful; see the notes after them.", "structure": {"cell": {"a": 3.754, "b": 6.045, "c": 24.662}, "sites": [["C", "4a", 0.0383, 0.2233, 0.1207], ["C", "4a", 0.1158, 0.1551, 0.6553], ["C", "4a", 0.1134, 0.0619, 0.0819], ["C", "4a", 0.1295, 0.2059, 0.1747], ["C", "4a", 0.2104, 0.124, 0.6018], ["C", "4a", 0.1981, -0.0147, 0.6908], ["H", "4a", -0.0238, 0.3025, 0.6682], ["H", "4a", 0.0064, 0.9437, 0.007], ["H", "4a", 0.064, 0.3356, 0.2032], ["H", "4a", 0.1662, 0.6961, 0.4812], ["N", "4a", 0.0331, 0.0872, 0.0275], ["F", "4a", 0.1379, 0.9045, 0.3966], ["F", "4a", 0.1285, 0.2824, 0.565], ["F", "4a", 0.1022, 0.006, 0.7434]], "relaxed_in": "r²SCAN+rVV10", "starting_structure": "a measured one from the Crystallography Open Database"}, "values": {"filled_shells": {"C 2p": {"electrons_per_atom": 2.5, "centre_eV": -5.84, "lower_mark_eV": -10.5, "upper_mark_eV": -1.0}, "H 1s": {"electrons_per_atom": 0.6, "centre_eV": -7.12, "lower_mark_eV": -10.2, "upper_mark_eV": -4.7}, "N 2p": {"electrons_per_atom": 4.1, "centre_eV": -5.73, "lower_mark_eV": -9.4, "upper_mark_eV": -0.7}, "F 2p": {"electrons_per_atom": 5.3, "centre_eV": -6.57, "lower_mark_eV": -10.0, "upper_mark_eV": -4.0}}, "shares_within_0.3_eV_of_the_valence_band_top_percent": {"C 2p": 57, "N 2p": 30, "F 2p": 9, "H 1s": 1, "the rest": 3}, "shares_within_0.3_eV_of_the_conduction_band_bottom_percent": {"C 2p": 86, "F 2p": 5, "H 1s": 1, "the rest": 7}, "shares_of_the_highest_filled_state_percent": {"C 2p": 58, "N 2p": 32, "F 2p": 9, "the rest": 2}, "shares_of_the_lowest_empty_state_percent": {"C 2p": 61, "H 1s": 10, "F 2p": 6, "the rest": 23}}, "ground_state": {"method": "r²SCAN+rVV10", "program": "our DFT code", "energy_above_hull_meV_per_atom": 311, "magnetic_order": "none"}, "notes_on_the_results": {"notes": ["What a shell has below the lowest energy that is counted, as in the 2s bands of N, O and F, is left out, so its count can be short. That limit may run through a band here, so the marks and centres of C 2p, H 1s and F 2p may depend on it.", "The remaining notes are on the crystal's structure and ground state.", "Its volume ends 7% smaller than in the measured structure from which it began. The calculation leaves out thermal and zero-point expansion."]}, "run_times": {"this_property": ["Our DFT code, r²SCAN+rVV10 single point with density of states (56 atoms, 84 k-points, 405-point k-mesh for the density of states): 3.4 min on 16 vCPUs (Intel Xeon)."]}}